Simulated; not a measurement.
{"formula": "BaLa2Ni", "space_group": "R-3m", "property": "a calculation that gave no result", "of": {"calculation": "the spins' linear response", "settings": {"transition": "Curie", "functional": "r2SCAN"}}, "method": {"name": "the spins' linear response, for the crystal as relaxed in r²SCAN", "program": "dft"}, "caution": "The crystal's structure or ground state is in some doubt; see the notes after the results.", "structure": {"cell": {"a": 4.206, "c": 30.55}, "sites": [["Ba", "3a", 0, 0, 0], ["La", "6c", 0, 0, 0.2153], ["Ni", "3b", 0, 0, 0.5]], "relaxed_in": "r²SCAN", "starting_structure": "a calculated one from the Alexandria database"}, "ground_state": {"method": "r²SCAN", "program": "dft", "energy_above_hull_meV_per_atom": 104, "magnetic_order": "ferromagnetic", "kind_of_order_is_decided_in_this_method": false}, "notes_on_the_results": {"notes": ["The calculation in r²SCAN gave no ordering temperature. In this calculation the moments die, so there is nothing to couple.", "The remaining notes are on the crystal's structure and ground state.", "The magnetic order is undecided, since a rougher run with opposed spins, which are slight within the atomic spheres, ended near or below parallel spins and wasn't followed up. DFT often gives a metal weak moments that the real one lacks, so this one's may not be real."]}, "run_times": {"this_calculation": ["r²SCAN single point (4 atoms, 100 k-points, spin-polarised, light settings): 10 s on 4 vCPUs (Intel Xeon)."]}}